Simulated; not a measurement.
{"formula": "Hf3NiSi3", "space_group": "C2/m", "property": "band gap", "method": {"name": "HSE06, without phonons or spin–orbit coupling", "program": "dft", "known_error": "In our tests HSE06 closed several narrow gaps, of up to 0.3 eV, and an optical one of 0.75 eV. A zero can also be false where the real crystal has a lower symmetry."}, "values": {"band_gap_eV": 0.0}, "structure": {"cell": {"a": 9.717, "b": 3.809, "c": 12.788, "beta": 110}, "sites": [["Hf", "4i", 0.0208, 0, 0.3779], ["Hf", "4i", 0.1067, 0, 0.9202], ["Hf", "4i", 0.2474, 0, 0.2267], ["Ni", "4i", 0.2616, 0, 0.6044], ["Si", "4i", 0.3627, 0, 0.4569], ["Si", "4i", 0.3853, 0, 0.9243], ["Si", "4i", 0.4663, 0, 0.7653]], "relaxed_in": "r²SCAN", "starting_structure": "a calculated one from the Alexandria database"}, "ground_state": {"method": "r²SCAN", "program": "dft", "energy_above_hull_meV_per_atom": 0, "band_gap_eV": 0.0, "band_gap_with_spin_orbit_eV": 0.0, "magnetic_order": "none"}, "run_times": {"this_property": ["HSE06 single point with band energies (14 atoms, 98 k-points, bands at 9 k-points): 5.7 min on 16 vCPUs (AMD EPYC)."]}}